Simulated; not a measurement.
{"molecule": "AlH2F", "what": "The cross section and rate for the ionisation of fluorodihydridoaluminium by electrons, with its polarisability, in the gas", "formula": "H2AlF", "about": "Each species is calculated as one molecule in vacuum, in its lowest form found. Molecules are chosen to fill series, and some have never been made.", "series": ["The ions of MH2F, in the gas", "The ions of AlFX2, in the gas", "The ions of AlH2X, in the gas", "The ions of AlHₙF, in the gas", "The ions of AlH₃₋ₙFₙ, in the gas"], "method": {"structure": "The lowest form found of the neutral, a singlet, from starts that the learned potential OrbMol-v2 proposed. It was relaxed in ωB97X-D3(BJ), in PySCF.", "cross_section": "The binary-encounter-Bethe (BEB) model of Kim and Rudd (Phys. Rev. A 50, 3954), a formula with no fitted constant, on the binding and kinetic energies of Hartree–Fock orbitals from PySCF 2.15.1. Those are in def2-TZVP. The level with the largest share (97%) of the orbital that ωB97X-D3(BJ)'s ion lacks is moved to ωB97M-V's vertical ionisation energy, as is any that lies above that, and the others keep Hartree–Fock's energies, which are often too deep. The rates depend strongly on those levels, so they're rougher than the peak. It's the total over all the ions that a collision gives, but leaves out excitation followed by autoionisation. Orbitals of like energies are listed together. Atoms beyond Ne have that basis uncontracted, and SBKJC core potentials, after Huo and Kim (Chem. Phys. Lett. 319, 576). Ionisation from those cores is left out.", "on_G₀W₀'s_levels": "The same sum, on ωB97X-D3(BJ)'s orbitals in that basis, with their binding energies from PySCF's G₀W₀ (density-fitted, by analytic continuation), and with no level moved. Each estimates a band of the photoelectron spectrum, without spin–orbit coupling, though beyond about 20 eV a real band often breaks up into satellites. Levels that DFT puts deeper than 40 eV only keep DFT's energies, and are marked so. A level's make-up is Löwdin's, in the free atoms' orbitals.", "dipole_and_polarisability": "ωB97M-V without its VV10 term, in PySCF, with all electrons in x2c-TZVPPall and diffuse functions. The polarisability is the electronic part alone, from the dipole in small static fields."}, "checks_against_measurements": ["On 13 measured peak cross sections of main-group molecules (etchants, CO2 and halides of Si, Ga, Ge and Sn), BEB on Hartree–Fock's levels is off by a mean of 1.54 Å² (20.6%), and it misses the limits that were set beforehand (20% in values, 50% in their differences, and 85% of those with the right sign). Its mean signed error is -9.8%, and its largest is 3.71 Å². Its differences between related molecules are 38% off, and 10 of the 11 that are clearly not zero have the right sign. On those 13, BEB on G₀W₀'s levels is off by 22.7%, and misses the limits too. On 7 more (alcohols, oxides of nitrogen and C2H2), which are too few to judge, the two are off by 12.5% and 20.6%, or 16.1% and 19.5% with a rough value for SiMe4.", "The rates, and the cross sections away from the peak, aren't checked.", "On 240 measured photoelectron bands up to 20 eV, of 50 small closed-shell molecules with no metal (matched in order), G₀W₀ is off by a mean of 0.24 eV (1.6%) and at most 1.0 eV, which passes the limit of 3% that was set beforehand. On 58 measured first bands of closed shells, many with heavy atoms, G₀W₀ is off by a mean of 0.15 eV (1.3%) and at most 0.5 eV, which passes the limit of 3% that was set beforehand. Radicals' aren't checked.", "On 16 measured polarisabilities (of hydrides, halides, three metallocenes and OsO4), ωB97M-V is off by a mean of 0.31 Å³ (3.6%), which passes the limit of 6% that was set beforehand, as do its trends. It had no case like this one, so this counts as unchecked."], "vertical_ionisation_energy_eV": {"ωB97M-V": 11.64, "PBE0-D3(BJ)": 11.45, "r²SCAN-D4": 11.27, "B2GP-PLYP-D3(BJ)": 11.62, "CCSD(T)": 11.77}, "Hartree–Fock_orbitals_[binding_eV,kinetic_eV,electrons]": [[12.1, 15.4, 2, "moved to the ionisation energy"], [14.5, 17.5, 2], [16.9, 79.0, 4], [18.5, 71.7, 2], [41.8, 104.0, 2], [714.3, 1013.4, 2]], "BEB_cross_section_Å²": {"12 eV": 0.0455, "15 eV": 0.472, "20 eV": 1.49, "30 eV": 3.01, "50 eV": 4.15, "70 eV": 4.4, "100 eV": 4.3, "200 eV": 3.47, "500 eV": 2.09, "1000 eV": 1.28}, "its_peak": {"eV": 75, "Å²": 4.41}, "BEB_rate_coefficient_for_Maxwellian_electrons_m³_per_s": {"kT = 2 eV": {"value": 6.5e-17, "with_the_methods'_highest_and_lowest_ionisation_energies": [6.1e-17, 8e-17]}, "kT = 3 eV": {"value": 6.7e-16, "with_the_methods'_highest_and_lowest_ionisation_energies": [6.4e-16, 7.7e-16]}, "kT = 5 eV": {"value": 5.1e-15, "with_the_methods'_highest_and_lowest_ionisation_energies": [5e-15, 5.6e-15]}, "kT = 10 eV": {"value": 2.9e-14, "with_the_methods'_highest_and_lowest_ionisation_energies": [2.9e-14, 3.1e-14]}}, "on_G₀W₀'s_levels": {"G₀W₀_levels_[binding_eV,kinetic_eV,electrons,make-up]": [[11.9, 18.9, 2, "67% H 1s, 23% Al 3p"], [14.0, 28.9, 2, "46% H 1s, 24% F 2p"], [15.2, 77.7, 4, "92% F 2p"], [16.8, 61.6, 2, "71% F 2p"], [36.2, 104.7, 2, "90% F 2s"], [672.7, 1012.9, 2, "100% F 1s", "DFT's"]], "BEB_cross_section_Å²": {"12 eV": 0.0114, "15 eV": 0.412, "20 eV": 1.53, "30 eV": 3.1, "50 eV": 4.32, "70 eV": 4.62, "100 eV": 4.56, "200 eV": 3.71, "500 eV": 2.24, "1000 eV": 1.37}, "its_peak": {"eV": 78, "Å²": 4.64}, "BEB_rate_coefficient_for_Maxwellian_electrons_m³_per_s": {"kT = 2 eV": 5.8e-17, "kT = 3 eV": 6.4e-16, "kT = 5 eV": 5.1e-15, "kT = 10 eV": 3e-14}, "agreement": "Its first level, at 11.89 eV, is 2% above ωB97M-V's vertical ionisation energy. Its peak is 5% above that on Hartree–Fock's levels, and its rate at kT = 3 eV is 4% below theirs."}, "in_ωB97M-V": {"dipole_moment_D": 1.41, "mean_polarisability_Å³": 4.11}, "atoms_in_ωB97X-D3(BJ)_Å": "Al 0.000 0.000 0.000; H 0.403 -1.019 -1.128; H -0.039 1.565 -0.144; F -0.425 -0.633 1.470", "run_times": ["ωB97X-D3(BJ) relaxations of a neutral species, with its vibrations, and its single points in four functionals and with spin–orbit coupling, and its ions at that structure, its Hartree–Fock orbitals and its dipole in small fields, in PySCF (4 atoms): 33 s on 4 vCPUs (AMD EPYC).", "ωB97X-D3(BJ) single points of a neutral and its cation, with the neutral's Hartree–Fock orbitals and G0W0 levels, in PySCF (4 atoms): 13 s on 4 vCPUs (Intel Xeon)."]}